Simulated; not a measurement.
{"series": "on α-cristobalite SiO₂(101) with 4.9 single silanols per nm²: first M(acac)₂ binds at O–H and loses acac as Hacac; and in this step H₂O replaces the grafted group's acac with OH, releasing Hacac", "what_changes": "the central atom M", "about": "These values are gathered from the members' own records, and the series may have further members that aren't given here. A pair of members is compared in the methods that have both. The methods disagree on it if two put it in opposite orders, each by more than any stated margin, and it's otherwise too close to tell if one is within that margin. Signs are counted likewise. A percentage is null where the mean size is within the margin. Agreement between methods doesn't show that they're right.", "quantities": [{"quantity": "the barrier from the lowest earlier minimum on the surface to the saddle, in eV", "methods_and_checks": [{"for": ["Co", "Ni"], "about": "Plane-wave PAW DFT on slabs in the DFT code, with no zero-point terms. A learned potential proposed the structures, r²SCAN+rVV10 converged them, and any other method is a single point on those. This sort of step missed our check against measurements. Against 4 measured apparent activation energies, of silanes with silica's OH and of water with Al–CH₃, with zero-point terms added, r²SCAN+rVV10 was off by 0.27 eV on average (31% of their mean size), and too low in 2. On the same structures the error was 0.26 eV (30%) in HSE06-D3(BJ), 0.28 eV (33%) in rev-vdW-DF2, 0.48 eV (56%) in RPBE. Of 5 differences over 0.3 eV between those cases, r²SCAN+rVV10 had the right sign in 3, and was off by 0.45 eV (55%) on average. One reference was measured in supercritical CO₂, and one is our slope through two measured rates. No barrier of a metal precursor, or on a nitride, was checked. As a rough test of energies, one molecule's ligand exchanges in r²SCAN+rVV10 released this share of a whole cycle's measured heat, which includes the film's condensation: 72% for Al₂O₃. RPBE has no dispersion term, so can put a state that dispersion binds, as it does a large adsorbed molecule, far too high. The methods' agreement is therefore also counted without it."}, {"for": ["Cu"], "about": "Plane-wave PAW DFT on slabs in the DFT code, with no zero-point terms. A learned potential proposed the structures, r²SCAN+rVV10 converged them, and any other method is a single point on those. This sort of step missed our check against measurements. Against 4 measured apparent activation energies, of silanes with silica's OH and of water with Al–CH₃, with zero-point terms added, r²SCAN+rVV10 was off by 0.27 eV on average (31% of their mean size), and too low in 2. On the same structures the error was 0.26 eV (30%) in HSE06-D3(BJ), 0.28 eV (33%) in rev-vdW-DF2, 0.48 eV (56%) in RPBE. Of 5 differences over 0.3 eV between those cases, r²SCAN+rVV10 had the right sign in 3, and was off by 0.45 eV (55%) on average. One reference was measured in supercritical CO₂, and one is our slope through two measured rates. No barrier of a metal precursor, or on a nitride, was checked. As a rough test of energies, one molecule's ligand exchanges in r²SCAN+rVV10 released this share of a whole cycle's measured heat, which includes the film's condensation: 72% for Al₂O₃. RPBE has no dispersion term, so can put a state that dispersion binds, as it does a large adsorbed molecule, far too high. The methods' agreement is therefore also counted without it. A value “on a cluster” is a hybrid's on the slab, corrected to the named method on a cluster that is cut from it, and so isn't independent of that hybrid's."}], "members": [{"member": "Co", "note": "Its value was withheld."}, {"member": "Cu", "note": "Its own record lists a doubt. Its saddle is very loose, or another motion's.", "r²SCAN+rVV10": 1.26, "CCSD(T) on a cluster": 1.27, "HSE06-D3(BJ)": 1.21, "rev-vdW-DF2": 1.07, "RPBE": 0.96, "ωB97M-V": 1.25}, {"member": "Ni", "note": "Its own record lists a doubt. Its saddle is very loose, or another motion's.", "r²SCAN+rVV10": 1.81, "HSE06-D3(BJ)": 1.84, "rev-vdW-DF2": 1.64, "RPBE": 1.72, "ωB97M-V": 1.79}], "agreement": {"margin": 0.03, "all methods but CCSD(T) on a cluster and RPBE": {"on_each_member's_sign": {"agree": 2, "disagree": 0}, "on_each_pair's_order": {"agree": 1, "disagree": 0}}, "all methods": {"on_each_member's_sign": {"agree": 2, "disagree": 0}, "on_each_pair's_order": {"agree": 1, "disagree": 0}}, "HSE06-D3(BJ) against r²SCAN+rVV10": {"on_each_member's_sign": {"agree": 2, "disagree": 0}, "on_each_pair's_order": {"agree": 1, "disagree": 0}, "mean_difference": -0.01, "mean_absolute_difference_as_percent_of_the_mean_size": 2.6, "mean_absolute_difference_in_changes_between_members_as_percent_of_their_mean_size": 14.5}, "rev-vdW-DF2 against r²SCAN+rVV10": {"on_each_member's_sign": {"agree": 2, "disagree": 0}, "on_each_pair's_order": {"agree": 1, "disagree": 0}, "mean_difference": -0.18, "mean_absolute_difference_as_percent_of_the_mean_size": 11.7, "mean_absolute_difference_in_changes_between_members_as_percent_of_their_mean_size": 3.6}, "ωB97M-V against r²SCAN+rVV10": {"on_each_member's_sign": {"agree": 2, "disagree": 0}, "on_each_pair's_order": {"agree": 1, "disagree": 0}, "mean_difference": -0.015, "mean_absolute_difference_as_percent_of_the_mean_size": 1.0, "mean_absolute_difference_in_changes_between_members_as_percent_of_their_mean_size": 1.8}, "RPBE against r²SCAN+rVV10": {"on_each_member's_sign": {"agree": 2, "disagree": 0}, "on_each_pair's_order": {"agree": 1, "disagree": 0}, "mean_difference": -0.195, "mean_absolute_difference_as_percent_of_the_mean_size": 12.7, "mean_absolute_difference_in_changes_between_members_as_percent_of_their_mean_size": 38.2}}}, {"quantity": "the largest rise on the whole way from the reactants to the products, any desorption included, in eV", "methods_and_checks": [{"for": ["Co", "Ni"], "about": "Plane-wave PAW DFT on slabs in the DFT code, with no zero-point terms. A learned potential proposed the structures, r²SCAN+rVV10 converged them, and any other method is a single point on those. This sort of step missed our check against measurements. Against 4 measured apparent activation energies, of silanes with silica's OH and of water with Al–CH₃, with zero-point terms added, r²SCAN+rVV10 was off by 0.27 eV on average (31% of their mean size), and too low in 2. On the same structures the error was 0.26 eV (30%) in HSE06-D3(BJ), 0.28 eV (33%) in rev-vdW-DF2, 0.48 eV (56%) in RPBE. Of 5 differences over 0.3 eV between those cases, r²SCAN+rVV10 had the right sign in 3, and was off by 0.45 eV (55%) on average. One reference was measured in supercritical CO₂, and one is our slope through two measured rates. No barrier of a metal precursor, or on a nitride, was checked. As a rough test of energies, one molecule's ligand exchanges in r²SCAN+rVV10 released this share of a whole cycle's measured heat, which includes the film's condensation: 72% for Al₂O₃. RPBE has no dispersion term, so can put a state that dispersion binds, as it does a large adsorbed molecule, far too high. The methods' agreement is therefore also counted without it."}, {"for": ["Cu"], "about": "Plane-wave PAW DFT on slabs in the DFT code, with no zero-point terms. A learned potential proposed the structures, r²SCAN+rVV10 converged them, and any other method is a single point on those. This sort of step missed our check against measurements. Against 4 measured apparent activation energies, of silanes with silica's OH and of water with Al–CH₃, with zero-point terms added, r²SCAN+rVV10 was off by 0.27 eV on average (31% of their mean size), and too low in 2. On the same structures the error was 0.26 eV (30%) in HSE06-D3(BJ), 0.28 eV (33%) in rev-vdW-DF2, 0.48 eV (56%) in RPBE. Of 5 differences over 0.3 eV between those cases, r²SCAN+rVV10 had the right sign in 3, and was off by 0.45 eV (55%) on average. One reference was measured in supercritical CO₂, and one is our slope through two measured rates. No barrier of a metal precursor, or on a nitride, was checked. As a rough test of energies, one molecule's ligand exchanges in r²SCAN+rVV10 released this share of a whole cycle's measured heat, which includes the film's condensation: 72% for Al₂O₃. RPBE has no dispersion term, so can put a state that dispersion binds, as it does a large adsorbed molecule, far too high. The methods' agreement is therefore also counted without it. A value “on a cluster” is a hybrid's on the slab, corrected to the named method on a cluster that is cut from it, and so isn't independent of that hybrid's."}], "members": [{"member": "Co", "r²SCAN+rVV10": 2.31, "HSE06-D3(BJ)": 2.35, "rev-vdW-DF2": 1.99}, {"member": "Cu", "note": "Its own record lists a doubt.", "r²SCAN+rVV10": 1.99, "HSE06-D3(BJ)": 1.89, "rev-vdW-DF2": 1.67, "RPBE": 0.96, "ωB97M-V": 2.0}, {"member": "Ni", "note": "Its own record lists a doubt.", "r²SCAN+rVV10": 2.48, "HSE06-D3(BJ)": 2.39, "rev-vdW-DF2": 2.05, "RPBE": 1.72, "ωB97M-V": 2.53}], "agreement": {"margin": 0.03, "all methods but RPBE": {"on_each_member's_sign": {"agree": 3, "disagree": 0}, "on_each_pair's_order": {"agree": 3, "disagree": 0}}, "all methods": {"on_each_member's_sign": {"agree": 3, "disagree": 0}, "on_each_pair's_order": {"agree": 3, "disagree": 0}}, "HSE06-D3(BJ) against r²SCAN+rVV10": {"on_each_member's_sign": {"agree": 3, "disagree": 0}, "on_each_pair's_order": {"agree": 3, "disagree": 0}, "mean_difference": -0.05, "mean_absolute_difference_as_percent_of_the_mean_size": 3.4, "mean_absolute_difference_in_changes_between_members_as_percent_of_their_mean_size": 28.6}, "rev-vdW-DF2 against r²SCAN+rVV10": {"on_each_member's_sign": {"agree": 3, "disagree": 0}, "on_each_pair's_order": {"agree": 3, "disagree": 0}, "mean_difference": -0.357, "mean_absolute_difference_as_percent_of_the_mean_size": 15.8, "mean_absolute_difference_in_changes_between_members_as_percent_of_their_mean_size": 22.4}, "ωB97M-V against r²SCAN+rVV10": {"on_each_member's_sign": {"agree": 2, "disagree": 0}, "on_each_pair's_order": {"agree": 1, "disagree": 0}, "mean_difference": 0.03, "mean_absolute_difference_as_percent_of_the_mean_size": 1.3, "mean_absolute_difference_in_changes_between_members_as_percent_of_their_mean_size": 8.2}, "RPBE against r²SCAN+rVV10": {"on_each_member's_sign": {"agree": 2, "disagree": 0}, "on_each_pair's_order": {"agree": 1, "disagree": 0}, "mean_difference": -0.895, "mean_absolute_difference_as_percent_of_the_mean_size": 40.0, "mean_absolute_difference_in_changes_between_members_as_percent_of_their_mean_size": 55.1}}}, {"quantity": "the saddle's energy from the gas, in eV", "methods_and_checks": [{"for": ["Co", "Ni"], "about": "Plane-wave PAW DFT on slabs in the DFT code, with no zero-point terms. A learned potential proposed the structures, r²SCAN+rVV10 converged them, and any other method is a single point on those. This sort of step missed our check against measurements. Against 4 measured apparent activation energies, of silanes with silica's OH and of water with Al–CH₃, with zero-point terms added, r²SCAN+rVV10 was off by 0.27 eV on average (31% of their mean size), and too low in 2. On the same structures the error was 0.26 eV (30%) in HSE06-D3(BJ), 0.28 eV (33%) in rev-vdW-DF2, 0.48 eV (56%) in RPBE. Of 5 differences over 0.3 eV between those cases, r²SCAN+rVV10 had the right sign in 3, and was off by 0.45 eV (55%) on average. One reference was measured in supercritical CO₂, and one is our slope through two measured rates. No barrier of a metal precursor, or on a nitride, was checked. As a rough test of energies, one molecule's ligand exchanges in r²SCAN+rVV10 released this share of a whole cycle's measured heat, which includes the film's condensation: 72% for Al₂O₃. RPBE has no dispersion term, so can put a state that dispersion binds, as it does a large adsorbed molecule, far too high. The methods' agreement is therefore also counted without it."}, {"for": ["Cu"], "about": "Plane-wave PAW DFT on slabs in the DFT code, with no zero-point terms. A learned potential proposed the structures, r²SCAN+rVV10 converged them, and any other method is a single point on those. This sort of step missed our check against measurements. Against 4 measured apparent activation energies, of silanes with silica's OH and of water with Al–CH₃, with zero-point terms added, r²SCAN+rVV10 was off by 0.27 eV on average (31% of their mean size), and too low in 2. On the same structures the error was 0.26 eV (30%) in HSE06-D3(BJ), 0.28 eV (33%) in rev-vdW-DF2, 0.48 eV (56%) in RPBE. Of 5 differences over 0.3 eV between those cases, r²SCAN+rVV10 had the right sign in 3, and was off by 0.45 eV (55%) on average. One reference was measured in supercritical CO₂, and one is our slope through two measured rates. No barrier of a metal precursor, or on a nitride, was checked. As a rough test of energies, one molecule's ligand exchanges in r²SCAN+rVV10 released this share of a whole cycle's measured heat, which includes the film's condensation: 72% for Al₂O₃. RPBE has no dispersion term, so can put a state that dispersion binds, as it does a large adsorbed molecule, far too high. The methods' agreement is therefore also counted without it. A value “on a cluster” is a hybrid's on the slab, corrected to the named method on a cluster that is cut from it, and so isn't independent of that hybrid's."}], "members": [{"member": "Co", "note": "Its value was withheld."}, {"member": "Cu", "note": "Its own record lists a doubt. Its saddle is very loose, or another motion's.", "r²SCAN+rVV10": 0.28, "CCSD(T) on a cluster": 0.27, "HSE06-D3(BJ)": 0.31, "rev-vdW-DF2": 0.34, "RPBE": 0.71, "ωB97M-V": 0.3}, {"member": "Ni", "note": "Its own record lists a doubt. Its saddle is very loose, or another motion's.", "r²SCAN+rVV10": 0.89, "HSE06-D3(BJ)": 1.05, "rev-vdW-DF2": 0.99, "RPBE": 1.49, "ωB97M-V": 0.92}], "agreement": {"margin": 0.03, "all methods but CCSD(T) on a cluster and RPBE": {"on_each_member's_sign": {"agree": 2, "disagree": 0}, "on_each_pair's_order": {"agree": 1, "disagree": 0}}, "all methods": {"on_each_member's_sign": {"agree": 2, "disagree": 0}, "on_each_pair's_order": {"agree": 1, "disagree": 0}}, "HSE06-D3(BJ) against r²SCAN+rVV10": {"on_each_member's_sign": {"agree": 2, "disagree": 0}, "on_each_pair's_order": {"agree": 1, "disagree": 0}, "mean_difference": 0.095, "mean_absolute_difference_as_percent_of_the_mean_size": 16.2, "mean_absolute_difference_in_changes_between_members_as_percent_of_their_mean_size": 21.3}, "rev-vdW-DF2 against r²SCAN+rVV10": {"on_each_member's_sign": {"agree": 2, "disagree": 0}, "on_each_pair's_order": {"agree": 1, "disagree": 0}, "mean_difference": 0.08, "mean_absolute_difference_as_percent_of_the_mean_size": 13.7, "mean_absolute_difference_in_changes_between_members_as_percent_of_their_mean_size": 6.6}, "ωB97M-V against r²SCAN+rVV10": {"on_each_member's_sign": {"agree": 2, "disagree": 0}, "on_each_pair's_order": {"agree": 1, "disagree": 0}, "mean_difference": 0.025, "mean_absolute_difference_as_percent_of_the_mean_size": 4.3, "mean_absolute_difference_in_changes_between_members_as_percent_of_their_mean_size": 1.6}, "RPBE against r²SCAN+rVV10": {"on_each_member's_sign": {"agree": 2, "disagree": 0}, "on_each_pair's_order": {"agree": 1, "disagree": 0}, "mean_difference": 0.515, "mean_absolute_difference_as_percent_of_the_mean_size": 88.0, "mean_absolute_difference_in_changes_between_members_as_percent_of_their_mean_size": 27.9}}}, {"quantity": "the adsorption energy, in eV", "methods_and_checks": [{"for": ["Co", "Ni"], "about": "Plane-wave PAW DFT on slabs in the DFT code, with no zero-point terms. A learned potential proposed the structures, r²SCAN+rVV10 converged them, and any other method is a single point on those. This sort of step missed our check against measurements. Against 4 measured apparent activation energies, of silanes with silica's OH and of water with Al–CH₃, with zero-point terms added, r²SCAN+rVV10 was off by 0.27 eV on average (31% of their mean size), and too low in 2. On the same structures the error was 0.26 eV (30%) in HSE06-D3(BJ), 0.28 eV (33%) in rev-vdW-DF2, 0.48 eV (56%) in RPBE. Of 5 differences over 0.3 eV between those cases, r²SCAN+rVV10 had the right sign in 3, and was off by 0.45 eV (55%) on average. One reference was measured in supercritical CO₂, and one is our slope through two measured rates. No barrier of a metal precursor, or on a nitride, was checked. As a rough test of energies, one molecule's ligand exchanges in r²SCAN+rVV10 released this share of a whole cycle's measured heat, which includes the film's condensation: 72% for Al₂O₃. RPBE has no dispersion term, so can put a state that dispersion binds, as it does a large adsorbed molecule, far too high. The methods' agreement is therefore also counted without it."}, {"for": ["Cu"], "about": "Plane-wave PAW DFT on slabs in the DFT code, with no zero-point terms. A learned potential proposed the structures, r²SCAN+rVV10 converged them, and any other method is a single point on those. This sort of step missed our check against measurements. Against 4 measured apparent activation energies, of silanes with silica's OH and of water with Al–CH₃, with zero-point terms added, r²SCAN+rVV10 was off by 0.27 eV on average (31% of their mean size), and too low in 2. On the same structures the error was 0.26 eV (30%) in HSE06-D3(BJ), 0.28 eV (33%) in rev-vdW-DF2, 0.48 eV (56%) in RPBE. Of 5 differences over 0.3 eV between those cases, r²SCAN+rVV10 had the right sign in 3, and was off by 0.45 eV (55%) on average. One reference was measured in supercritical CO₂, and one is our slope through two measured rates. No barrier of a metal precursor, or on a nitride, was checked. As a rough test of energies, one molecule's ligand exchanges in r²SCAN+rVV10 released this share of a whole cycle's measured heat, which includes the film's condensation: 72% for Al₂O₃. RPBE has no dispersion term, so can put a state that dispersion binds, as it does a large adsorbed molecule, far too high. The methods' agreement is therefore also counted without it. A value “on a cluster” is a hybrid's on the slab, corrected to the named method on a cluster that is cut from it, and so isn't independent of that hybrid's."}], "members": [{"member": "Co", "r²SCAN+rVV10": -0.86, "HSE06-D3(BJ)": -0.83, "rev-vdW-DF2": -0.79, "RPBE": -0.47}, {"member": "Cu", "note": "Its own record lists a doubt.", "r²SCAN+rVV10": -0.98, "CCSD(T) on a cluster": -1.0, "HSE06-D3(BJ)": -0.89, "rev-vdW-DF2": -0.73, "RPBE": -0.25, "ωB97M-V": -0.95}, {"member": "Ni", "note": "Its own record lists a doubt.", "r²SCAN+rVV10": -0.91, "HSE06-D3(BJ)": -0.79, "rev-vdW-DF2": -0.65, "RPBE": -0.23, "ωB97M-V": -0.87}], "agreement": {"margin": 0.03, "all methods but RPBE and CCSD(T) on a cluster": {"on_each_member's_sign": {"agree": 3, "disagree": 0}, "on_each_pair's_order": {"agree": 1, "disagree": 2}}, "all methods": {"on_each_member's_sign": {"agree": 3, "disagree": 0}, "on_each_pair's_order": {"agree": 0, "disagree": 2, "too_close_to_tell": 1}}, "HSE06-D3(BJ) against r²SCAN+rVV10": {"on_each_member's_sign": {"agree": 3, "disagree": 0}, "on_each_pair's_order": {"agree": 2, "disagree": 1}, "mean_difference": 0.08, "mean_absolute_difference_as_percent_of_the_mean_size": 8.7, "mean_absolute_difference_in_changes_between_members_as_percent_of_their_mean_size": 75.0}, "rev-vdW-DF2 against r²SCAN+rVV10": {"on_each_member's_sign": {"agree": 3, "disagree": 0}, "on_each_pair's_order": {"agree": 1, "disagree": 2}, "mean_difference": 0.193, "mean_absolute_difference_as_percent_of_the_mean_size": 21.1, "mean_absolute_difference_in_changes_between_members_as_percent_of_their_mean_size": 158.3}, "ωB97M-V against r²SCAN+rVV10": {"on_each_member's_sign": {"agree": 2, "disagree": 0}, "on_each_pair's_order": {"agree": 1, "disagree": 0}, "mean_difference": 0.035, "mean_absolute_difference_as_percent_of_the_mean_size": 3.7, "mean_absolute_difference_in_changes_between_members_as_percent_of_their_mean_size": 14.3}, "RPBE against r²SCAN+rVV10": {"on_each_member's_sign": {"agree": 3, "disagree": 0}, "on_each_pair's_order": {"agree": 0, "disagree": 2, "too_close_to_tell": 1}, "mean_difference": 0.6, "mean_absolute_difference_as_percent_of_the_mean_size": 65.5, "mean_absolute_difference_in_changes_between_members_as_percent_of_their_mean_size": 283.3}}}, {"quantity": "the reaction energy, in eV", "methods_and_checks": [{"for": ["Co", "Ni"], "about": "Plane-wave PAW DFT on slabs in the DFT code, with no zero-point terms. A learned potential proposed the structures, r²SCAN+rVV10 converged them, and any other method is a single point on those. This sort of step missed our check against measurements. Against 4 measured apparent activation energies, of silanes with silica's OH and of water with Al–CH₃, with zero-point terms added, r²SCAN+rVV10 was off by 0.27 eV on average (31% of their mean size), and too low in 2. On the same structures the error was 0.26 eV (30%) in HSE06-D3(BJ), 0.28 eV (33%) in rev-vdW-DF2, 0.48 eV (56%) in RPBE. Of 5 differences over 0.3 eV between those cases, r²SCAN+rVV10 had the right sign in 3, and was off by 0.45 eV (55%) on average. One reference was measured in supercritical CO₂, and one is our slope through two measured rates. No barrier of a metal precursor, or on a nitride, was checked. As a rough test of energies, one molecule's ligand exchanges in r²SCAN+rVV10 released this share of a whole cycle's measured heat, which includes the film's condensation: 72% for Al₂O₃. RPBE has no dispersion term, so can put a state that dispersion binds, as it does a large adsorbed molecule, far too high. The methods' agreement is therefore also counted without it."}, {"for": ["Cu"], "about": "Plane-wave PAW DFT on slabs in the DFT code, with no zero-point terms. A learned potential proposed the structures, r²SCAN+rVV10 converged them, and any other method is a single point on those. This sort of step missed our check against measurements. Against 4 measured apparent activation energies, of silanes with silica's OH and of water with Al–CH₃, with zero-point terms added, r²SCAN+rVV10 was off by 0.27 eV on average (31% of their mean size), and too low in 2. On the same structures the error was 0.26 eV (30%) in HSE06-D3(BJ), 0.28 eV (33%) in rev-vdW-DF2, 0.48 eV (56%) in RPBE. Of 5 differences over 0.3 eV between those cases, r²SCAN+rVV10 had the right sign in 3, and was off by 0.45 eV (55%) on average. One reference was measured in supercritical CO₂, and one is our slope through two measured rates. No barrier of a metal precursor, or on a nitride, was checked. As a rough test of energies, one molecule's ligand exchanges in r²SCAN+rVV10 released this share of a whole cycle's measured heat, which includes the film's condensation: 72% for Al₂O₃. RPBE has no dispersion term, so can put a state that dispersion binds, as it does a large adsorbed molecule, far too high. The methods' agreement is therefore also counted without it. A value “on a cluster” is a hybrid's on the slab, corrected to the named method on a cluster that is cut from it, and so isn't independent of that hybrid's."}], "members": [{"member": "Co", "r²SCAN+rVV10": 1.16, "HSE06-D3(BJ)": 1.21, "rev-vdW-DF2": 1.01, "RPBE": 0.86}, {"member": "Cu", "note": "Its own record lists a doubt.", "r²SCAN+rVV10": 1.01, "HSE06-D3(BJ)": 1.0, "rev-vdW-DF2": 0.95, "RPBE": 0.58, "ωB97M-V": 1.04}, {"member": "Ni", "note": "Its own record lists a doubt.", "r²SCAN+rVV10": 1.09, "HSE06-D3(BJ)": 1.09, "rev-vdW-DF2": 0.81, "RPBE": 0.48, "ωB97M-V": 1.17}], "agreement": {"margin": 0.03, "all methods but RPBE": {"on_each_member's_sign": {"agree": 3, "disagree": 0}, "on_each_pair's_order": {"agree": 2, "disagree": 1}}, "all methods": {"on_each_member's_sign": {"agree": 3, "disagree": 0}, "on_each_pair's_order": {"agree": 2, "disagree": 1}}, "HSE06-D3(BJ) against r²SCAN+rVV10": {"on_each_member's_sign": {"agree": 3, "disagree": 0}, "on_each_pair's_order": {"agree": 3, "disagree": 0}, "mean_difference": 0.0133, "mean_absolute_difference_as_percent_of_the_mean_size": 1.8, "mean_absolute_difference_in_changes_between_members_as_percent_of_their_mean_size": 40.0}, "rev-vdW-DF2 against r²SCAN+rVV10": {"on_each_member's_sign": {"agree": 3, "disagree": 0}, "on_each_pair's_order": {"agree": 2, "disagree": 1}, "mean_difference": -0.163, "mean_absolute_difference_as_percent_of_the_mean_size": 15.0, "mean_absolute_difference_in_changes_between_members_as_percent_of_their_mean_size": 146.7}, "ωB97M-V against r²SCAN+rVV10": {"on_each_member's_sign": {"agree": 2, "disagree": 0}, "on_each_pair's_order": {"agree": 1, "disagree": 0}, "mean_difference": 0.055, "mean_absolute_difference_as_percent_of_the_mean_size": 5.2, "mean_absolute_difference_in_changes_between_members_as_percent_of_their_mean_size": 62.5}, "RPBE against r²SCAN+rVV10": {"on_each_member's_sign": {"agree": 3, "disagree": 0}, "on_each_pair's_order": {"agree": 2, "disagree": 1}, "mean_difference": -0.447, "mean_absolute_difference_as_percent_of_the_mean_size": 41.1, "mean_absolute_difference_in_changes_between_members_as_percent_of_their_mean_size": 206.7}}}]}